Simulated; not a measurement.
{"formula": "La2Pd3Ge2", "space_group": "C2/m", "property": "optical response and colour of a metal", "method": {"name": "r²SCAN", "program": "dft", "known_error": "In our tests on 21 metals, its reflectance near 633 nm missed the measured one by 4 percentage points in the median, but by 19 to 28 in copper, TiN and AuAl₂, and in an earlier test by 38 in VN."}, "notes": ["The spectrum is that of independent particles, without local fields or spin–orbit coupling. The free electrons' damping isn't calculated, but taken as 0.1 eV. The transitions between bands are smeared by 0.1 eV, and their lifetimes, which would smooth peaks and dips, are left out.", "A reflectance is a flat surface's at normal incidence, and the colour is that of its mirror reflection in daylight. They and ε are means over polarisations. The film is free-standing and has that mean ε, and the sunlight is AM1.5G. The sphere is far smaller than the wavelength, and a value for a range is a mean over photon energy. The dip is the lowest clear local minimum from 390 to 750 nm, and its place is only rough.", "r²SCAN misplaces the f levels of La, so the transitions from or to them are unreliable.", "The lowest plasmon is taken as the first energy at which ε₁ rises through zero with an ε₂ under 2, or under 5 if that zero is sharp. The strongest peak of energy loss can lie far higher. Over 8 eV ε₁ often grazes zero, so the plasmon can be many eV wide, and another zero could have counted. Its energy hasn't been tested against measurement."], "structure": {"cell": {"a": 10.776, "b": 4.143, "c": 7.061, "beta": 113.21}, "sites": [["La", "4i", 0.3687, 0, 0.2361], ["Pd", "2a", 0, 0, 0], ["Pd", "4i", 0.1295, 0, 0.4308], ["Ge", "4i", 0.3473, 0, 0.7735]], "relaxed_in": "r²SCAN", "starting_structure": "a calculated one from the Alexandria database"}, "values": {"unscreened_plasma_energy_of_free_electrons_eV": 3.56, "least_unscreened_plasma_energy_over_polarisations_eV": 2.34, "polarisation_of_plasmon_and_onset": "in the direction in which the crystal conducts best", "lowest_plasmon_eV": 12.93, "interband_onset_eV": null, "reflectance_percent": {"450 nm": 49, "550 nm": 47, "633 nm": 51, "650 nm": 52}, "permittivity_at_633_nm": {"ε1": 0.42, "ε2": 18}, "dip_in_reflectance": {"wavelength_nm": 520, "reflectance_percent": 46}, "interband_ε2": {"0.5 eV": 29, "0.75 eV": 29, "1 eV": 29, "1.25 eV": 25, "1.5 eV": 23, "2 eV": 18, "3 eV": 14, "5 eV": 7.8}, "colour_CIELAB": {"L*": 75, "a*": 4, "b*": -1, "C*": 4}, "sunlight_absorbed_by_an_opaque_piece_percent": 46, "daylight_through_a_10_nm_film_percent": 28, "width_of_hyperbolic_range_eV": 0.0, "absorption_of_a_small_sphere_in_water_um2_per_um3": {"400 to 700 nm": 15, "700 to 1350 nm": 5.1}, "mean_interband_ε2_from_800_to_2500_nm": 27}, "ground_state": {"method": "r²SCAN", "program": "dft", "energy_above_hull_meV_per_atom": 88, "magnetic_order": "none"}, "notes_on_the_results": {"notes": ["The free electrons' plasma energy is 3.56 eV (4.8 along b, 3.1 at 55° from a and 2.3 at 32° from c). The plasmon is given for light polarised in the direction in which the crystal conducts best. That polarisation's ε₁ first rises through zero at 1.47 eV, but with an ε₂ of 23 that is too damped to count as a plasmon. The lowest zero that is sharp, or has little loss, is the plasmon at 12.93 eV.", "For light polarised in the direction in which the crystal conducts best, the ε₂ of the transitions between bands is already over 1 at 0.3 eV, the lowest energy that is looked at, so no onset is given. A clear window, in which it stays under 1 just above the plasmon, is looked for only where the plasmon lies under 5 eV.", "At 633 nm, by axis, ε is −1.6 + 19i along b, −0.05 + 18i at 44° from c and 3.0 + 18i at 21° from a. Depending on the polarisation, the reflectance runs from 46 to 54%, a contrast of 9 points by the unrounded values.", "The absorption of a small sphere of it in water has no strong, clear peak between 0.5 and 5 eV, but rises to 62 μm² per μm³ by 5 eV. The sphere's plasmon needs ε₁ near −3.5 and a small ε₂.", "From 0.38 eV to 4.98 eV, ε₁ is negative for one polarisation and positive for another. But to count as hyperbolic it has to be larger in size than ε₂ in both, and no such range is 0.05 eV wide. Within that stretch it comes nearest at 0.68 eV, where ε is −22 + 31i along b and 22 + 32i at 9° from c."]}, "run_times": {"this_property": ["r²SCAN single point with independent-particle optics (7 atoms, 450 k-points, 134 bands, k·p interpolation between the k-points): 2.5 min on 4 vCPUs (AMD EPYC)."]}}